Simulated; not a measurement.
{"formula": "Cs4Mn3Cl10", "space_group": "I4/mmm", "property": "lattice thermal conductivity", "of": {"temperature_K": 300}, "method": {"name": "the phonons' Boltzmann equation with three-phonon, four-phonon and isotope scattering but none by spins, and wave-like tunnelling between branches, on forces from r²SCAN+U+rVV10", "program": "The DFT code, phono3py 4.13 and FourPhonon 1.3, with our own scripts for the force constants", "known_error": "In our test of r²SCAN near 300 K on 7 crystals with such strongly damped phonons, it was typically a factor of 1.4 from the measured value, and mostly too low. None of those was a metal or a magnet, or held hydrogen."}, "notes": ["The crystal is taken as perfectly ordered, and any mixing of its elements on one kind of site, as in a solid solution, would usually lower the conductivity, and greatly if their masses differ widely.", "The conductivity is a mean over directions, for the perfect lattice as it is at 0 K, whether or not that survives to this temperature.", "The force constants were fitted to the forces in 34 randomly displaced supercells, with Born charges found by perturbation theory with PBEsol+U, on the crystal as relaxed in that, with a U of 3.9 eV on Mn.", "The strongest bonds set the cubic forces' share, which says little of a loosely held atom.", "The carriers' medians are weighted by the heat that each mode carries, and that of the free path needn't be the product of the other two. These medians follow whichever modes still carry the heat, so more scattering can raise them.", "The carriers' speed along a direction is only its part that way, and the figures that name no direction are of the mean.", "Branches are counted from the lowest at each wavevector.", "The phonons' mesh has 486 wavevectors, and a listed mode's share of the heat is that of all its equivalent wavevectors together. The modes nearest Γ also stand for the longer waves that the mesh misses, so their shares, and those of the lowest frequencies, depend on the mesh.", "Tunnelling between branches is in the conductivity, and is left out of the shares of the heat and of the medians.", "An element's sites are numbered in the order in which the structure lists them.", "The heat capacity and the diffusivity too are the vibrations' alone.", "Wavevectors q are in the reciprocal axes of the conventional cell.", "The remaining notes are on the crystal's structure and ground state.", "In our tests on five chlorides and bromides, the gap in r²SCAN with a U was up to 1.5 eV too narrow.", "r²SCAN+U+rVV10 can choose the wrong magnetic order, or give one to a crystal that really has none."], "caution": "Some of these results are doubtful; see the notes after them.", "values": {"conductivity_W_per_m_K": 0.95, "conductivity_by_axis_W_per_m_K": {"a": 1.2, "b": 1.2, "c": 0.53}, "isotopically_pure_conductivity_W_per_m_K": 0.95, "conductivity_in_100_nm_grains_W_per_m_K": 0.84, "conductivity_by_axis_within_one_100_nm_grain_W_per_m_K": {"a": 1.1, "b": 1.1, "c": 0.42}, "frequency_below_which_heat_is_carried_in_100_nm_grains_cm-1": {"50%": 45, "90%": 171}, "percent_of_heat_by_the_lowest_three_branches_in_100_nm_grains": 45, "lattice_thermal_diffusivity_mm2_per_s": 0.67, "isochoric_heat_capacity_MJ_per_m3_K": 1.41, "heat_carriers": {"median_free_path_nm": 7.5, "median_speed_km_per_s": 1.8, "median_lifetime_ps": 4.2, "percent_of_heat_capacity_that_carries_half_the_heat": 1.5}, "heat_carriers_along_the_best_direction": {"median_speed_km_per_s": 1.4, "median_lifetime_ps": 3.5, "percent_of_heat_capacity_that_carries_half_the_heat": 1.5}, "heat_carriers_along_the_worst_direction": {"median_speed_km_per_s": 1.1, "median_lifetime_ps": 17, "percent_of_heat_capacity_that_carries_half_the_heat": 0.07}, "frequency_below_which_heat_is_carried_cm-1": {"50%": 38, "90%": 154}, "percent_of_heat_by_frequency_cm-1": {"0 to 20": 22, "20 to 40": 30, "40 to 60": 14, "60 to 80": 2, "80 to 100": 8, "100 to 120": 5, "120 to 140": 7, "140 to 160": 3, "160 to 180": 2, "180 to 200": 3, "over 200": 4}, "percent_of_heat_by_branch": {"1": 21, "2": 16, "3": 16, "4": 5, "5": 4, "6": 1, "7 to 51": 38}, "modes_that_carry_the_most_heat": [{"branch": 3, "at": "q = (1/9, 0, 1/3)", "equivalent_wavevectors": 8, "frequency_cm-1": 27, "speed_km_per_s": 3.1, "lifetime_ps": 11, "percent_of_heat": 4.3}, {"branch": 1, "at": "q = (1/9, 0, 1/3)", "equivalent_wavevectors": 8, "frequency_cm-1": 15, "speed_km_per_s": 2.2, "lifetime_ps": 18, "percent_of_heat": 3.6}, {"branch": 2, "at": "q = (1/9, 0, 1/3)", "equivalent_wavevectors": 8, "frequency_cm-1": 17, "speed_km_per_s": 2.1, "lifetime_ps": 16, "percent_of_heat": 3.1}, {"branch": 3, "at": "q = (1/9, 0, 0)", "equivalent_wavevectors": 4, "frequency_cm-1": 27, "speed_km_per_s": 3.3, "lifetime_ps": 11, "percent_of_heat": 2.9}, {"branch": 1, "at": "q = (1/9, 0, 0)", "equivalent_wavevectors": 4, "frequency_cm-1": 12, "speed_km_per_s": 2.1, "lifetime_ps": 27, "percent_of_heat": 2.7}, {"branch": 3, "at": "q = (0, 0, 1/3)", "equivalent_wavevectors": 2, "frequency_cm-1": 12, "speed_km_per_s": 3.8, "lifetime_ps": 45, "percent_of_heat": 2.1}, {"branch": 1, "at": "q = (1/9, 0, 2/3)", "equivalent_wavevectors": 8, "frequency_cm-1": 18, "speed_km_per_s": 2.1, "lifetime_ps": 16, "percent_of_heat": 2.0}, {"branch": 2, "at": "q = (1/9, 0, 0)", "equivalent_wavevectors": 4, "frequency_cm-1": 16, "speed_km_per_s": 2.2, "lifetime_ps": 16, "percent_of_heat": 1.8}], "heat_capacity_weighted_anharmonic_linewidth_percent_of_frequency": 5.8, "cubic_forces_at_classical_thermal_displacements_percent_of_harmonic": 26, "four_phonon_percent_of_heat_carrying_phonons_scattering": 11, "tunnelling_percent_of_conductivity": 26}, "structure": {"cell": {"a": 5.099, "c": 37.121}, "sites": [["Cs", "4e", 0, 0, 0.2987], ["Cs", "4e", 0, 0, 0.4322], ["Mn", "2a", 0, 0, 0], ["Mn", "4e", 0, 0, 0.1381], ["Cl", "4c", 0, 0.5, 0], ["Cl", "4e", 0, 0, 0.0686], ["Cl", "4e", 0, 0, 0.2056], ["Cl", "8g", 0, 0.5, 0.1363]], "relaxed_in": "r²SCAN+U+rVV10 (U = 1.7 eV on Mn)", "starting_structure": "a calculated one from the Alexandria database"}, "ground_state": {"method": "r²SCAN+U+rVV10", "program": "dft", "energy_above_hull_meV_per_atom": 2, "magnetic_order": "antiferromagnetic"}, "notes_on_the_results": {"notes": ["The forces are those of the antiferromagnetic state that was calculated, at 0 K. Its spins then have less symmetry than the crystal, so the fit averages the force constants over their domains, and misses the harmonic forces by 0.6%. Heat that the spins carry is left out, and so is their scattering of phonons. That scattering would lower the lattice's part, above all where the spins are disordered. In our test at 300 K, MnF₂, MnO and MnTe, and NiO and Fe₂O₃ with a U, came out at 0.7 to 1.4 times their measured conductivities, but Cr₂O₃ at 3.4 times.", "The conductivity would be 11% higher without four-phonon scattering, and unchanged in the relaxation-time approximation.", "Our own correction for the longest sound waves, which phono3py's mesh samples poorly, gives 6% of the conductivity.", "The grains' walls are taken to scatter every phonon. The conductivity in grains includes 0.24 W/(m K) of tunnelling, which was calculated again with the walls' scattering added to the modes' widths. The values by axis within one grain include tunnelling.", "Tunnelling isn't calculated again for the mean values without four-phonon scattering and with one isotope of each element, but is held at 0.24 W/(m K).", "By the fitted force constants, the lowest optical mode at Γ is 24 cm⁻¹, moving the atoms mostly perpendicular to c, with 58% of its kinetic energy on Cs (47% on Cs1 and 11% on Cs2), 29% on Cl (16% on Cl4 and 10% on Cl3) and 13% on Mn (13% on Mn2); and the lowest mode of the waves that double the cell, at the zone-boundary point q = (0, 0, 1), is 7 cm⁻¹, moving the atoms mostly perpendicular to c, with 50% of its kinetic energy on Cs (27% on Cs2 and 22% on Cs1), 34% on Cl (13% on Cl4) and 16% on Mn (10% on Mn2). Under 40 cm⁻¹ the fit can be off by tens of cm⁻¹, and can hide a weak instability. A mode can be low because its atoms are heavy, so these shares needn't show which atom is held most loosely.", "At 300 K its phonons are strongly damped. Heat then also shifts their frequencies, which is left out, and can change the value by a third or more.", "In its harmonic spectrum, by frozen waves, a mode at Γ or on the zone's boundary is too soft, beside the calculation's noise, to be sure of its frequency or that it's real."]}, "run_times": {"this_property": ["Drawing of randomly displaced supercells: 2 s on 4 vCPUs (AMD EPYC).", "r²SCAN+U+rVV10 single point, 38 runs (spin-polarised): from 22 s (102 atoms, 2 k-points) to 4.0 min (170 atoms, 2 k-points) on 16 vCPUs, summing to 57 min.", "PBEsol+U single point, 2 runs (34 atoms, spin-polarised): 12 s (24 k-points) and 14 s (42 k-points) on 16 vCPUs.", "PBEsol+U relaxation (34 atoms, 24 k-points, spin-polarised, 6 steps): 18 s on 16 vCPUs (AMD EPYC).", "PBEsol+U single point with band energies, 2 runs (34 atoms, 42 k-points, spin-polarised): 33 s (bands at 26 k-points) and 34 s (bands at 28 k-points) on 16 vCPUs (AMD EPYC).", "PBEsol+U DFPT permittivity and Born charges with their ground state (34 atoms, 24 k-points, further k-points of its own for the field's response, spin-polarised): 47 s on 16 vCPUs (AMD EPYC).", "phono3py and FourPhonon, phonon Boltzmann transport with three-phonon scattering and randomly sampled four-phonon processes, after a fit of force constants to given forces (17 atoms, 486 three-phonon q-points): 7.1 min on 16 vCPUs (AMD EPYC).", "Together these used 18 vCPU-hours."]}}